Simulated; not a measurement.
{"guest": "N", "face": "Al₃Ta(110)", "about": "N on the face and between the atoms under it. That bears on whether it gathers at the face of a growing film of Al3Ta, or is buried in it. The face was cut from the crystal with a = 3.85, c = 8.55 Å, with Al outermost.", "coverage": "3 N atoms in the cell, or 4.3 on each nm². One goes under the face while the others stay on their sites.", "method": "Plane-wave PAW DFT in VASP 6.6.1, with its usual datasets at 450 eV. rev-vdW-DF2 made the structures, from the proposals of the learned potential PET-MAD. RPBE, BEEF-vdW and r²SCAN+rVV10 are single points on those, with all lengths scaled to each one's own lattice. The face is an ideal one, in a small cell with no other defect, and energies are electronic unless they say otherwise. The slab is Al42Ta12, 10.8 Å thick with its lowest 18 atoms held, in a cell of 0.70 nm² by 24.4 Å. Its k-mesh is 3×3 for structures and 4×4 shifted for energies, which are extrapolated from a Gaussian smearing of 0.2 eV, and have a dipole correction. The slab's runs have no spin, and each state was tested for a magnet from one start in rev-vdW-DF2. Against rev-vdW-DF2's, lengths are +0.9% in RPBE, +0.2% in BEEF-vdW, -0.5% in r²SCAN+rVV10. A depth is measured from the surface that a ball of radius 4 Å traces as it rolls over the film's nuclei. An atom is on the face where that is negative, shallow down to 2.15 Å, and deep from there to 5 Å.", "search": "PET-MAD relaxed 64 layers on the lone atom's sites, and DFT 2 of them. The layer is the lowest whose atoms all stay apart and on the face. The atom that goes under is PET-MAD's most weakly bound, among those whose removal moves no other by over 0.9 Å, if there are any. PET-MAD relaxed 463 starts of that atom, on the face and under it, and found 60 minima that leave the other atoms on their sites. DFT relaxed the lowest few of each zone. A zone's state is the lowest that ended there. Any structure in which whole planes of the film had slid was set aside, even if lower, since these values are for the unfaulted film. PET-MAD then tried 96 bands between near minima, and 48 pushes of the atom. A top is the highest saddle that DFT converged on the lowest route that was found between two states, and was followed down on both sides. A route may begin at any site on the face whose depth is less than −0.8 Å, since moves along the face are taken to be easier. A lower state or route may exist, and a hop this near the face needn't have the bulk's barrier. Last, as a test, each buried state with a film atom over 0.6 Å off its clean site was shaken at random, by about 0.08 Å an atom, and relaxed again. One such shake can miss an unstable state.", "known_errors": ["Our check against measurements, mostly quoted ones, had only lone atoms in pure metals, with no halogen and only two on a lattice site. It added the interstitials' zero-point energies. For the deepest H's energy against the enthalpy of solution in the bulk, in 14 cases (H), rev-vdW-DF2 was off by a mean 0.11 eV (24% of their mean size), and by 21% in the changes between them, which met our mark. The first figure is 42% in RPBE, 52% in BEEF-vdW and 23% in r²SCAN+rVV10. For the face's state against the deepest, beside the enthalpy of segregation, in 15 cases (C, S, Si and H), rev-vdW-DF2 was off by a mean 0.29 eV (23% of their mean size), and by 56% in the changes between them, which missed our mark. The first figure is 25% in RPBE, 25% in BEEF-vdW and 30% in r²SCAN+rVV10. Those on a lattice site were off by 0.70 eV (50%) and 0.75 eV (79%), against measurements that we had marked beforehand as weak.", "For the barriers against measured ones, most of which are of diffusion in the bulk and were set beside the inner hop's, in 15 cases (C, H, N and O), rev-vdW-DF2 was off by a mean 0.24 eV (18% of their mean size), and by 34% in the changes between them, which missed our mark. The first figure is 17% in RPBE, 19% in BEEF-vdW and 19% in r²SCAN+rVV10.", "In random samples, the differences between a case's states and tops moved by a mean 0.01 eV (1% of their mean size) and at most 0.10 eV, in 174 cases, with two more k-points each way in rev-vdW-DF2. Lone atoms' formation energies then moved by a mean 0.01 eV (1% of their mean size) and at most 0.14 eV, in 171 cases. The Bader charges' grid wasn't tested.", "Our DFT code, a second code with its own datasets, differed on the energies between states and tops by a mean 0.02 eV (1% of their mean size) and at most 0.14 eV, in 122 cases, and in r²SCAN+rVV10 by a mean 0.02 eV (1% of their mean size) and at most 0.15 eV, in 122 cases. It didn't repeat the formation energies.", "On lattice sites, a larger slab moved those differences in rev-vdW-DF2 by a mean 0.11 eV (13% of their mean size) and at most 0.53 eV, in 18 cases, and the formation energies by a mean 0.09 eV (5% of their mean size) and at most 0.59 eV, in 20 cases.", "Between the atoms, a larger slab moved those differences in rev-vdW-DF2 by a mean 0.08 eV (4% of their mean size) and at most 0.37 eV, in 9 cases, and the formation energies by a mean 0.05 eV (4% of their mean size) and at most 0.20 eV, in 9 cases.", "With three times the starts, on the same potential, 1 of 119 states and 1 of 15 tops were new or over 0.05 eV lower."], "states": {"on the face": {"mean_formation_energy_eV": {"from": "NH3 less 3/2 H2, in the gas", "rev-vdW-DF2": 0.0, "RPBE": 0.45, "BEEF-vdW": 0.16, "r²SCAN+rVV10": 0.19, "range": "0.45 eV, 225% of their mean size", "signs": "too near zero to tell"}, "in_rev-vdW-DF2": {"depth_Å": -0.21, "height_over_the_clean_face's_outermost_atoms_Å": 0.1, "nearest_neighbours_Å": {"Al": [1.87, 1.9, 1.95], "Ta": [2.12]}, "nearest_other_guest_Å": 3.15, "bader_charge_e": -2.2, "largest_move_of_a_film_atom_Å": 0.6, "strain_energy_of_the_film_without_its_guests_on_the_structures_mesh_eV": 2.11, "wavenumbers_cm-1": "403 512 597", "it_and_its_neighbours_Å": "N 0.00 0.00 0.10; Al 0.06 1.30 -1.26; Al -1.82 -0.29 0.54; Al 1.90 -0.23 0.48; Ta 0.09 -1.54 -1.35; N -2.87 1.21 0.55; N 1.37 3.86 0.56"}}, "shallow": {"energy_over_that_on_the_face_eV": {"rev-vdW-DF2": 0.14, "RPBE": 0.13, "BEEF-vdW": 0.13, "r²SCAN+rVV10": 0.08, "range": "0.06 eV, 50% of their mean size", "signs": "agree"}, "in_rev-vdW-DF2": {"depth_Å": 0.42, "height_over_the_clean_face's_outermost_atoms_Å": -0.77, "nearest_neighbours_Å": {"Al": [1.86, 1.89, 1.98], "Ta": [2.02]}, "nearest_other_guest_Å": 2.79, "bader_charge_e": -2.13, "largest_move_of_a_film_atom_Å": 0.71, "strain_energy_of_the_film_without_its_guests_on_the_structures_mesh_eV": 1.72, "wavenumbers_cm-1": "377 529 683", "it_and_its_neighbours_Å": "N 0.00 0.00 -0.77; Al -1.28 -0.35 0.53; Al 1.23 1.35 -1.23; Al -0.91 -0.01 -2.53; Ta 1.35 -1.47 -1.08; N 2.46 -1.47 0.57; N -2.01 1.32 0.65"}}, "deep": {"energy_over_that_on_the_face_eV": {"rev-vdW-DF2": 1.06, "RPBE": 1.1, "BEEF-vdW": 1.17, "r²SCAN+rVV10": 1.1, "range": "0.11 eV, 10% of their mean size", "signs": "agree"}, "in_rev-vdW-DF2": {"depth_Å": 3.43, "height_over_the_clean_face's_outermost_atoms_Å": -3.85, "nearest_neighbours_Å": {"Al": [1.97, 1.97, 2.04, 2.05, 2.16], "Ta": [2.1]}, "nearest_other_guest_Å": 5.19, "bader_charge_e": -2.52, "largest_move_of_a_film_atom_Å": 0.34, "strain_energy_of_the_film_without_its_guests_on_the_structures_mesh_eV": 1.21, "wavenumbers_cm-1": "427 442 462", "it_and_its_neighbours_Å": "N 0.00 0.00 -3.85; Al 0.23 1.42 -2.51; Al 0.22 -1.45 -2.53; Al 0.19 1.37 -5.34; Al 0.19 -1.39 -5.35; Ta -2.10 0.00 -3.98; Al 2.16 -0.01 -3.94; N 3.60 0.03 0.61; N -0.69 2.67 0.55"}}}, "barriers": {"rates": "By transition-state theory for one atom, at kT/h over the highest in free energy of the top and the two states, with no tunnelling or count of equivalent paths. Only that atom vibrates, harmonically and as in rev-vdW-DF2, with modes under 50 cm⁻¹ raised to that. At a top it has the two modes across its own motion.", "°C": [200, 300, 400], "from the face to the shallow state": {"route": "PET-MAD's route has 2 saddles, of which DFT tried the highest 2. DFT tried the tops of 3 routes.", "inward": {"barrier_eV": {"rev-vdW-DF2": 1.18, "RPBE": 1.13, "BEEF-vdW": 1.15, "r²SCAN+rVV10": 1.25, "range": "0.12 eV, 10% of their mean size"}, "rev-vdW-DF2_zero_point_change_to_the_top_eV": -0.03, "rev-vdW-DF2_prefactor_at_300_°C_per_s": "8.3e+12", "log10_rate_constant_per_s": {"rev-vdW-DF2": [0.6, 2.8, 4.3], "RPBE": [1.1, 3.2, 4.7], "BEEF-vdW": [1.0, 3.1, 4.6], "r²SCAN+rVV10": [-0.2, 2.2, 3.8], "range": [1.3, 1.0, 0.9]}}, "outward": {"barrier_eV": {"rev-vdW-DF2": 1.04, "RPBE": 1.0, "BEEF-vdW": 1.02, "r²SCAN+rVV10": 1.17, "range": "0.17 eV, 16% of their mean size"}, "rev-vdW-DF2_zero_point_change_to_the_top_eV": -0.03, "rev-vdW-DF2_prefactor_at_300_°C_per_s": "8.6e+12", "log10_rate_constant_per_s": {"rev-vdW-DF2": [2.2, 4.1, 5.4], "RPBE": [2.6, 4.4, 5.7], "BEEF-vdW": [2.4, 4.3, 5.6], "r²SCAN+rVV10": [0.8, 2.9, 4.5], "range": [1.8, 1.5, 1.2]}}, "top_in_rev-vdW-DF2": {"depth_Å": -0.23, "height_over_the_clean_face's_outermost_atoms_Å": 0.04, "nearest_neighbours_Å": {"Al": [1.88, 1.89], "Ta": [1.99]}, "nearest_other_guest_Å": 2.89, "bader_charge_e": -1.95, "largest_move_of_a_film_atom_Å": 1.47, "strain_energy_of_the_film_without_its_guests_on_the_structures_mesh_eV": 2.84, "wavenumbers_cm-1": "418 621", "it_and_its_neighbours_Å": "N 0.00 0.00 0.04; Al -1.33 -0.74 1.13; Al -0.63 1.78 0.09; Ta 1.73 0.26 -0.91; N -1.44 -2.46 0.52; N 3.00 0.29 0.64"}, "minima_on_its_two_sides_in_rev-vdW-DF2": {"outer": {"is": "on the face", "depth_Å": -1.22, "eV_against_the_top_on_the_structures_mesh": -0.81}, "inner": {"is": "shallow", "depth_Å": 0.68, "eV_against_the_top_on_the_structures_mesh": -0.31}}}, "from the shallow state to the deep state": {"route": "PET-MAD's route has 3 saddles, of which DFT tried the highest 1. DFT tried the tops of 3 routes.", "inward": {"barrier_eV": {"rev-vdW-DF2": 1.57, "RPBE": 1.53, "BEEF-vdW": 1.65, "r²SCAN+rVV10": 1.82, "range": "0.29 eV, 18% of their mean size"}, "rev-vdW-DF2_zero_point_change_to_the_top_eV": -0.02, "rev-vdW-DF2_prefactor_at_300_°C_per_s": "7.2e+12", "log10_rate_constant_per_s": {"rev-vdW-DF2": [-3.7, -0.7, 1.3], "RPBE": [-3.2, -0.4, 1.6], "BEEF-vdW": [-4.5, -1.4, 0.7], "r²SCAN+rVV10": [-6.3, -2.9, -0.5], "range": [3.1, 2.5, 2.1]}}, "outward": {"barrier_eV": {"rev-vdW-DF2": 0.65, "RPBE": 0.56, "BEEF-vdW": 0.61, "r²SCAN+rVV10": 0.8, "range": "0.24 eV, 37% of their mean size"}, "rev-vdW-DF2_zero_point_change_to_the_top_eV": -0.01, "rev-vdW-DF2_prefactor_at_300_°C_per_s": "5.9e+12", "log10_rate_constant_per_s": {"rev-vdW-DF2": [5.9, 7.1, 8.0], "RPBE": [6.9, 7.9, 8.7], "BEEF-vdW": [6.4, 7.5, 8.3], "r²SCAN+rVV10": [4.3, 5.8, 6.8], "range": [2.6, 2.1, 1.9]}}, "top_in_rev-vdW-DF2": {"depth_Å": 2.71, "height_over_the_clean_face's_outermost_atoms_Å": -3.12, "nearest_neighbours_Å": {"Al": [1.84, 1.84], "Ta": [1.98]}, "nearest_other_guest_Å": 4.64, "bader_charge_e": -2.09, "largest_move_of_a_film_atom_Å": 0.42, "strain_energy_of_the_film_without_its_guests_on_the_structures_mesh_eV": 2.02, "wavenumbers_cm-1": "597 617", "it_and_its_neighbours_Å": "N 0.00 0.00 -3.12; Al 0.70 -1.56 -2.43; Al 0.69 1.56 -2.42; Ta -1.72 -0.01 -4.09; N 4.10 0.05 0.64; N -0.29 2.72 0.63"}, "minima_on_its_two_sides_in_rev-vdW-DF2": {"outer": {"is": "shallow", "depth_Å": 2.1, "eV_against_the_top_on_the_structures_mesh": -0.12}, "inner": {"is": "deep", "depth_Å": 3.43, "eV_against_the_top_on_the_structures_mesh": -0.69}}}}, "run_times": ["rev-vdW-DF2 single points on a crystal at several volumes in VASP (4 atoms): 444 s on 16 vCPUs (AMD EPYC).", "RPBE single points on a crystal at several volumes in VASP (4 atoms): 73 s on 16 vCPUs (AMD EPYC).", "BEEF-vdW single points on a crystal at several volumes in VASP (4 atoms): 571 s on 16 vCPUs (AMD EPYC).", "r²SCAN+rVV10 single points on a crystal at several volumes in VASP (4 atoms): 232 s on 16 vCPUs (AMD EPYC).", "a search with the learned potential PET-MAD, 9 runs (54 to 57 atoms): 10 to 3,866 s each on 16 vCPUs (AMD EPYC, Intel Xeon).", "rev-vdW-DF2 relaxation of a slab in VASP, with the learned potential PET-MAD choosing the steps, 22 runs (54 to 57 atoms): 250 to 1,616 s each on 16 vCPUs (AMD EPYC, Intel Xeon).", "rev-vdW-DF2 single point on a slab in VASP, with Bader's charges by critic2, 8 runs (54 to 57 atoms): 308 to 552 s each on 16 vCPUs (AMD EPYC, Intel Xeon).", "RPBE, BEEF-vdW and r²SCAN+rVV10 single points on a slab in VASP, 6 runs (54 to 57 atoms): 1,158 to 2,258 s each on 16 vCPUs (AMD EPYC, Intel Xeon).", "rev-vdW-DF2 test for spin in VASP (54 atoms): 876 s on 16 vCPUs (AMD EPYC).", "rev-vdW-DF2 test for spin, force constants of a guest, and single point without it in VASP, 5 runs (57 atoms): 1,074 to 2,178 s each on 16 vCPUs (AMD EPYC, Intel Xeon).", "rev-vdW-DF2 search for a saddle in VASP, with the learned potential PET-MAD choosing the steps, 9 runs (57 atoms): 673 to 1,827 s each on 16 vCPUs (AMD EPYC, Intel Xeon).", "rev-vdW-DF2 relaxations from a saddle's two sides in VASP, with the learned potential PET-MAD choosing the steps, 4 runs (57 atoms): 1,379 to 3,357 s each on 16 vCPUs (AMD EPYC, Intel Xeon).", "rev-vdW-DF2 band between two minima in VASP, with the learned potential PET-MAD choosing the steps, 4 runs (57 atoms): 1,897 to 7,517 s each on 32 vCPUs (AMD EPYC, Intel Xeon).", "rev-vdW-DF2 relaxation of a molecule, and its single points in four functionals, in VASP, 2 runs (2 to 4 atoms): 132 to 197 s each on 16 vCPUs (AMD EPYC, Intel Xeon)."]}